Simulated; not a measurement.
{"formula": "Rb2AgCdBr5", "space_group": "Cmc2_1", "property": "lattice thermal conductivity", "of": {"temperature_K": 300}, "method": {"name": "the phonons' Boltzmann equation with three-phonon, four-phonon and isotope scattering, and wave-like tunnelling between branches, on forces from r²SCAN+rVV10", "program": "The DFT code, phono3py 4.13 and FourPhonon 1.3, with our own scripts for the force constants", "known_error": "In our tests near 300 K, some in PBEsol, crystals that were too anharmonic for this method or had imaginary modes came out at 0.3 to 4 times the measured value."}, "notes": ["The crystal is taken as perfectly ordered, and any mixing of its elements on one kind of site, as in a solid solution, would usually lower the conductivity, and greatly if their masses differ widely.", "An element's sites are numbered in the order in which the structure lists them.", "Wavevectors q are in the reciprocal axes of the conventional cell. After ≡ comes the shortest equivalent one.", "The remaining notes are on the crystal's structure and ground state.", "r²SCAN+rVV10 puts Cu's and Ag's filled d levels too high, so such a compound's gap is typically 1 to 2 eV too narrow, and can close."], "caution": "Some of these results are doubtful; see the notes after them.", "values": {"conductivity_W_per_m_K": null}, "structure": {"cell": {"a": 4.322, "b": 19.225, "c": 13.732}, "sites": [["Rb", "4a", 0, 0.1123, 0], ["Rb", "4a", 0, 0.1338, 0.3815], ["Ag", "4a", 0, 0.4578, 0.2496], ["Cd", "4a", 0, 0.2088, 0.6749], ["Br", "4a", 0, 0.0662, 0.6422], ["Br", "4a", 0, 0.2855, 0.04], ["Br", "4a", 0, 0.3073, 0.3128], ["Br", "4a", 0, 0.3487, 0.6892], ["Br", "4a", 0, 0.493, 0.9235]], "relaxed_in": "r²SCAN+rVV10", "starting_structure": "a calculated one from the Alexandria database"}, "ground_state": {"method": "r²SCAN+rVV10", "program": "dft", "energy_above_hull_meV_per_atom": 22, "magnetic_order": "none"}, "notes_on_the_results": {"notes": ["The conductivity isn't settled, since in displacements as large as thermal motion's at 300 K the cubic forces are 33.7% of the harmonic ones, and we trust force constants of the lattice at rest only up to 30%. The fitted force constants give no imaginary phonon.", "Its phonons' widths are on average 13.3% of their frequencies, where we trust this perturbation theory only up to 8%. The solution itself came to 0.31 W/(m K), as a mean over directions. That and the figures below may be far off, and count as no values. In our tests, crystals that were too anharmonic mostly came out at 0.4 to 0.9 times their measured conductivities, but CuI at 4 times. The force constants were fitted to the forces in 78 randomly displaced supercells, with Born charges found by perturbation theory with r²SCAN.", "By direction, the solution came to 0.39 W/(m K) along a, 0.26 along b and 0.28 along c.", "The heat capacity is 1.28 MJ/(m³ K). In displacements as large as classical thermal motion's, the cubic forces are 34% of the harmonic ones. The strongest bonds set that figure, which says little of a loosely held atom. Over all the modes, most of which carry little heat, the phonons' widths are on average 13.3% of their frequencies. Four-phonon collisions make 29% of the scattering of those that carry the heat.", "Half of the heat is carried by phonons below 19 cm⁻¹, and nine tenths below 86, in a spectrum that reaches 180. Half is carried by free paths of over 2.5 nm, in modes that hold 1.0% of the heat capacity. Half is carried by phonons that are faster than 0.93 km/s, and half by those that live longer than 2.8 ps. These medians follow whichever modes still carry the heat, so more scattering can raise them.", "By frequency, in steps of 20 cm⁻¹ from zero, the shares of the heat are 52, 17, 13, 6, 6 and 3%, with 3% above 120. By branch, counted from the lowest at each wavevector, the first 6 carry 25, 17, 15, 3, 3 and 2%, and the other 48 together 35%.", "These are the 8 modes with the largest shares of the heat on this mesh of 390 wavevectors, each with its number of equivalent wavevectors, its frequency, speed and lifetime, and their joint share: branch 1 at q = (0, 0, 1/5), ×2, 6 cm⁻¹, 1.3 km/s, 50 ps, 4.2%; branch 3 at q = (0, 0, 1/5), ×2, 11 cm⁻¹, 2.2 km/s, 16 ps, 4.0%; branch 2 at q = (0, 1/3, 0), ×2, 8 cm⁻¹, 1.3 km/s, 22 ps, 2.5%; branch 1 at q = (1/13, 0, 0), ×2, 8 cm⁻¹, 1.4 km/s, 18 ps, 2.3%; branch 1 at q = (0, 1/3, 0), ×2, 7 cm⁻¹, 1.1 km/s, 28 ps, 2.2%; branch 1 at q = (1/13, 0, 1/5), ×4, 9 cm⁻¹, 1.1 km/s, 17 ps, 2.1%; branch 3 at q = (0, 1/3, 1/5), ×4, 16 cm⁻¹, 1.8 km/s, 5.2 ps, 1.8%; branch 1 at q = (1/13, 1/3, 1/5), ×8, 10 cm⁻¹, 1.1 km/s, 7.3 ps, 1.8%. The modes nearest Γ also stand for the longer waves that the mesh misses, so their shares, and those of the lowest frequencies, depend on the mesh. The four-phonon rates are sampled at random, so the lifetime and share of a mode that is scattered mostly that way can be far off.", "It would be 19% higher without four-phonon scattering, the same with one isotope of each element, and the same by relaxation times, which treat every collision as resisting the flow. Tunnelling between modes gives 63% of it, or 0.20 W/(m K), which is left out of the shares of the heat above. Our own correction for the longest sound waves, which phono3py's mesh samples poorly, gives 5% of the conductivity. In grains of 100 nm, whose walls scatter every phonon, it is 0.30 W/(m K), or 97% as much. That includes 0.20 W/(m K) of tunnelling, which was calculated again with the walls' scattering added to the modes' widths. Of the heat in those grains, tunnelling aside, half is carried below 21 cm⁻¹ and nine tenths below 89, and the lowest three branches carry 53%. With tunnelling, the conductivity within such a grain is 0.38 W/(m K) along a, 0.25 along b and 0.27 along c. Tunnelling isn't calculated again for the mean values without four-phonon scattering and with one isotope of each element, but is held at 0.20 W/(m K).", "By the fitted force constants, the lowest optical mode at Γ is 22 cm⁻¹, moving the atoms mostly along a, with 50% of its kinetic energy on Ag, 36% on Br (20% on Br1) and 11% on Cd; and the lowest mode of the waves that double the cell, at the zone-boundary point q = (1, 0, 0) ≡ (0, 1, 0), is 11 cm⁻¹, with 43% of its kinetic energy on Br (15% on Br4 and 13% on Br2), 30% on Rb (16% on Rb2 and 14% on Rb1), 15% on Cd and 12% on Ag. Under 40 cm⁻¹ the fit can be off by tens of cm⁻¹, and can hide a weak instability. A mode can be low because its atoms are heavy, so these shares needn't show which atom is held most loosely.", "At 300 K its phonons are strongly damped. Heat then also shifts their frequencies, which is left out, and can change the value by a third or more.", "In its harmonic spectrum, by frozen waves, a mode at Γ or on the zone's boundary is too soft, beside the calculation's noise, to be sure of its frequency or that it's real."]}, "run_times": {"this_property": ["Drawing of randomly displaced supercells: 1 s on 4 vCPUs (AMD EPYC).", "r²SCAN+rVV10 single point, 82 runs: from 5 s (54 atoms, 2 k-points) to 57 s (90 atoms, 6 k-points) on 16 vCPUs, summing to 20 min.", "r²SCAN DFPT permittivity and Born charges with their ground state (18 atoms, 40 k-points, further k-points of its own for the field's response): 70 s on 16 vCPUs (Intel Xeon).", "phono3py and FourPhonon, phonon Boltzmann transport with three-phonon scattering and randomly sampled four-phonon processes, after a fit of force constants to given forces (18 atoms, 390 three-phonon q-points): 4.1 min on 16 vCPUs (AMD EPYC).", "Together these used 6.7 vCPU-hours."]}}